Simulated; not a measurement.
{"formula": "Ga12Al6Sn", "space_group": "R-3m", "property": "electric field gradients and quadrupole couplings", "method": {"name": "r²SCAN", "program": "dft", "known_error": "In our tests on 74 crystals, 83 quadrupole couplings of various elements lay typically 10% from the measured ones, and within 25% four times in five, though small ones can be far off."}, "notes": ["The gradients are for atoms at rest. Vzz is the tensor's principal value of largest size. A coupling is the size of eQVzz/h, for the isotope's tabulated quadrupole moment Q (Stone, IAEA, INDC(NDS)-0833, 2021). A site's number counts its element's sites in the structure's order.", "Spin–orbit coupling is left out, which can move the gradients at and beside Sn. In our tests it moved some heavy elements' by next to nothing, and Bi's in Bi₂Se₃ by over half.", "The remaining notes are on the crystal's structure and ground state.", "r²SCAN puts grey tin, the reference for Sn, about 0.1 eV per atom too far below white tin, the metal (against the real difference in Mehl et al., arXiv:2010.07168). So a metal's formation energy can be about 0.1 eV too high for each Sn atom, as our fit to measured intermetallics also finds, with a wide scatter. That changes its energy above the hull only where elemental Sn is a competing phase."], "caution": "Some of these results are doubtful; see the notes after them.", "values": {"sites": {"Ga1": {"Vzz_1e21_V_per_m2": 2.68, "asymmetry": 0.68, "isotope": "69Ga", "quadrupole_coupling_size_MHz": 11.1, "highest_NQR_line_MHz": 5.94}, "Ga2": {"Vzz_1e21_V_per_m2": 3.74, "asymmetry": 0.16, "isotope": "69Ga", "quadrupole_coupling_size_MHz": 15.5, "highest_NQR_line_MHz": 7.76}, "Al": {"Vzz_1e21_V_per_m2": -0.62, "asymmetry": 0.87, "Vzz_axis": "along c (towards a neighbouring Ga)", "isotope": "27Al", "quadrupole_coupling_size_MHz": 2.19, "highest_NQR_line_MHz": 0.591}, "Sn": {"Vzz_1e21_V_per_m2": -0.42, "asymmetry": 0.0}}}, "structure": {"cell": {"a": 12.286, "c": 8.132}, "sites": [["Ga", "18f", 0.383, 0, 0], ["Ga", "18h", 0.0911, 0.9089, 0.7511], ["Al", "18h", 0.1243, 0.8757, 0.0721], ["Sn", "3b", 0, 0, 0.5]], "relaxed_in": "r²SCAN", "starting_structure": "a calculated one from the Alexandria database"}, "ground_state": {"method": "r²SCAN", "program": "dft", "energy_above_hull_meV_per_atom": 85, "magnetic_order": "none"}, "notes_on_the_results": {"notes": ["By Löwdin's projections, Al's p orbital along the axis of Vzz holds 0.66 electrons, and the two across it 0.64 each on average. These counts move charge from anions to cations, so they compare only between sites with like neighbours, and to about 0.03 electron. In our tests an imbalance of under 0.2 electron followed the gradient poorly.", "At Ga1, Ga2 and Sn, a coarser mesh of k-points may change the gradient by up to a quarter, or by 0.04 × 10²¹ V/m² where it is small.", "Where the asymmetry is near 1, Vzz's sign and axis say little."]}, "run_times": {"this_property": ["r²SCAN single point with electric field gradients, 2 runs (19 atoms): 13 s (9×9×9 k-mesh) and 13 s (256 k-points) on 16 vCPUs.", "r²SCAN single point (19 atoms, 256 k-points): 16 s on 16 vCPUs (AMD EPYC).", "Together these used 11 vCPU-minutes."]}}